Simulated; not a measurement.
{"formula": "BaYAuTe3", "space_group": "Cmcm", "property": "phonon spectrum", "method": {"name": "harmonic phonons by finite displacements in r²SCAN+rVV10", "program": "Our DFT code for the forces and phonopy 4.13 for the interpolation, with our own scripts for the force constants and sums", "known_error": "In our tests of r²SCAN, 11 of 136 crystals with a measured structure had an imaginary mode, and in 7 crystals whose lowest mode was at 20i to 73i cm⁻¹, VASP's lay within 9 cm⁻¹ of it."}, "notes": ["The force constants are from frozen waves at 6 distinct wavevectors, on a superlattice that is at least 8 Å across.", "The LO–TO splitting is from Born charges and ε∞ found by perturbation theory in our DFT code with r²SCAN.", "The optical frequencies at Γ are without the shift of the longitudinal modes.", "The zone's boundary is listed only where a wave doubles the cell.", "The dispersion's lines are in the reciprocal axes of the conventional cell, and run from Γ up to the wave that doubles the primitive cell. A point with * is interpolated, which is least sure for the lowest branches, and can make a real mode imaginary. At ζ = 0 the longitudinal modes have their shift for that direction. On a superlattice under 10 Å across, a low mode with * can be off by half or more, as one was in our test of HfVGe.", "A negative frequency is an imaginary one.", "Wavevectors q are in the reciprocal axes of the conventional cell. After ≡ comes the shortest equivalent one.", "The values leave out spin–orbit coupling.", "The remaining notes are on the crystal's structure and ground state.", "Without spin–orbit coupling, a narrow gap in r²SCAN+rVV10 of a compound of Sb, Te, Hg or Tl can be too wide as well as too narrow.", "With spin–orbit coupling a gap in r²SCAN+rVV10 is usually too narrow, so it needn't be nearer the real one than the gap without."], "caution": "Some of these results are doubtful; see the notes after them.", "structure": {"cell": {"a": 4.456, "b": 14.927, "c": 11.406}, "sites": [["Ba", "4c", 0, 0.2424, 0.25], ["Y", "4a", 0, 0, 0], ["Au", "4c", 0, 0.5359, 0.25], ["Te", "4c", 0, 0.9213, 0.25], ["Te", "8f", 0, 0.3597, 0.5506]], "relaxed_in": "r²SCAN+rVV10", "starting_structure": "a calculated one from the Alexandria database"}, "values": {"has_imaginary_modes": true, "most_imaginary_frequency_cm-1": -21, "most_imaginary_at": "q = (1, 0, 0) ≡ (0, 1, 0)", "highest_frequency_cm-1": 180, "optical_frequencies_at_gamma_cm-1": [-13, 16, 32, 36, 40, 42, 42, 56, 61, 61, 67, 81, 84, 85, 92, 101, 103, 107, 112, 114, 114, 115, 117, 118, 121, 125, 129, 132, 137, 142, 157, 159, 166], "highest_longitudinal_frequency_at_gamma_cm-1": 180, "frequencies_at_zone_boundary_cm-1": {"q = (1, 0, 0) ≡ (0, 1, 0)": [-21, -10, 16, 31, 33, 36, 38, 40, 46, 46, 50, 57, 64, 74, 76, 80, 90, 91, 94, 105, 109, 113, 116, 117, 118, 118, 120, 122, 123, 128, 131, 137, 143, 153, 165, 178], "q = (1, 0, 1/2) ≡ (0, 1, 1/2)": [-10, -10, 32, 32, 36, 36, 37, 37, 42, 42, 64, 64, 69, 69, 73, 73, 90, 90, 92, 92, 110, 110, 116, 116, 118, 118, 120, 120, 126, 126, 133, 133, 157, 157, 172, 172], "q = (0, 0, 1/2)": [7, 7, 20, 20, 27, 27, 33, 33, 45, 45, 69, 69, 72, 72, 72, 72, 84, 84, 98, 98, 112, 112, 114, 114, 117, 117, 120, 120, 131, 131, 135, 135, 163, 163, 167, 167], "q = (1/2, 1/2, 0)": [28, 29, 32, 35, 35, 38, 46, 53, 57, 63, 67, 70, 74, 77, 82, 88, 94, 97, 103, 104, 112, 116, 116, 122, 124, 125, 126, 127, 128, 131, 135, 137, 144, 148, 152, 157], "q = (1/2, 1/2, 1/2)": [31, 31, 33, 33, 35, 35, 53, 53, 67, 67, 72, 72, 75, 75, 79, 79, 92, 92, 103, 103, 112, 112, 121, 121, 123, 123, 128, 128, 130, 130, 136, 136, 150, 150, 155, 155]}, "dispersion_cm-1": {"(ζ, 0, 0)": {"ζ = 0": [-13, 0, 0, 0, 16, 32, 36, 40, 42, 42, 56, 61, 61, 67, 82, 84, 85, 92, 101, 103, 107, 112, 114, 114, 115, 117, 118, 125, 129, 132, 137, 142, 157, 159, 164, 166], "ζ = 1/2*": [29, 29, 31, 35, 36, 38, 46, 53, 58, 62, 67, 72, 72, 77, 82, 86, 94, 101, 102, 104, 111, 116, 116, 124, 124, 125, 125, 126, 128, 131, 135, 137, 144, 148, 152, 157], "ζ = 1": [-21, -10, 16, 31, 33, 36, 38, 40, 46, 46, 50, 57, 64, 74, 76, 80, 90, 91, 94, 105, 109, 113, 116, 117, 118, 118, 120, 122, 123, 128, 131, 137, 143, 153, 165, 178]}, "(0, ζ, 0)": {"ζ = 0": [-13, 0, 0, 0, 16, 32, 36, 40, 42, 42, 56, 61, 61, 67, 81, 85, 92, 97, 101, 107, 110, 112, 114, 114, 115, 117, 118, 121, 125, 131, 132, 137, 142, 157, 159, 180], "ζ = 1/2*": [-18, 9, 14, 26, 28, 30, 38, 39, 41, 44, 50, 59, 62, 68, 78, 88, 91, 93, 97, 106, 109, 111, 114, 116, 118, 118, 120, 122, 123, 130, 130, 137, 143, 155, 162, 179], "ζ = 1": [-21, -10, 16, 31, 33, 36, 38, 40, 46, 46, 50, 57, 64, 74, 76, 80, 90, 91, 94, 105, 109, 113, 116, 117, 118, 118, 120, 122, 123, 128, 131, 137, 143, 153, 165, 178]}, "(0, 0, ζ)": {"ζ = 0": [-13, 0, 0, 0, 16, 33, 37, 40, 42, 42, 56, 61, 61, 67, 81, 84, 87, 92, 101, 103, 107, 112, 114, 114, 115, 118, 121, 125, 129, 130, 132, 137, 157, 159, 166, 173], "ζ = 1/4*": [-10, 9, 13, 14, 21, 30, 37, 39, 40, 50, 51, 65, 66, 69, 78, 84, 86, 93, 94, 100, 110, 112, 114, 114, 115, 118, 121, 122, 130, 131, 133, 136, 160, 161, 165, 171], "ζ = 1/2": [7, 7, 20, 20, 27, 27, 33, 33, 45, 45, 69, 69, 72, 72, 72, 72, 84, 84, 98, 98, 112, 112, 114, 114, 117, 117, 120, 120, 131, 131, 135, 135, 163, 163, 167, 167]}}, "density_of_states": {"bin_width_cm-1": 10, "percent_of_modes": [0, 2, 5, 11, 4, 6, 7, 6, 6, 7, 6, 9, 11, 9, 4, 5, 2, 1], "percent_imaginary": 0.6}, "mean_frequency_cm-1": null, "zero_point_energy_meV_per_atom": null, "vibrational_entropy_J_per_K_mol_atoms": null, "isochoric_heat_capacity_J_per_K_mol_atoms": null}, "ground_state": {"method": "r²SCAN+rVV10", "program": "our DFT code", "energy_above_hull_meV_per_atom": 0, "magnetic_order": "none"}, "notes_on_the_results": {"notes": ["There are imaginary modes at 3 of the 6 wavevectors that were calculated. The lowest calculated mode is 21i cm⁻¹ at the zone-boundary point q = (1, 0, 0) ≡ (0, 1, 0). It has 61% of its kinetic energy on Au and 25% on Te, and moves the atoms mostly along a. Au moves furthest. So the crystal would probably distort at 0 K, unless zero-point motion prevents it. Heat can make such a structure stable, which harmonic phonons can't show.", "The sums over the modes don't count as values, since they need every mode to be real. With every imaginary mode, which is 0.6% of all, taken as a real one of the same size, the sums over the zone give a mean frequency of 91 cm⁻¹, a zero-point energy of 17.0 meV per atom, and at 298 K an entropy of 49.3 and a heat capacity of 24.5 J/(K·mol of atoms)."]}, "run_times": {"this_property": ["Our DFT code, r²SCAN+rVV10 single point, 56 runs: from 14 s (12 atoms, 192 k-points) to 2.1 min (24 atoms, 96 k-points) on 16 vCPUs, summing to 54 min.", "Our DFT code, r²SCAN DFPT permittivity and Born charges with their ground state (12 atoms, 81 k-points, further k-points of its own for the field's response): 64 s on 16 vCPUs (AMD EPYC).", "phonopy, phonon spectrum and thermal properties from given force constants (12 atoms): 5 s on 4 vCPUs (Intel Xeon).", "phonopy, phonon density of states from given force constants (12 atoms): 2 s on 4 vCPUs (Intel Xeon).", "phonopy, phonon dispersion from given force constants (12 atoms): 2 s on 4 vCPUs (Intel Xeon).", "Together these used 15 vCPU-hours."]}}